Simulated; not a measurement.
{"series": "Films of YIr2Si2 (ThCr2Si2 type) with diffuse faces", "what_changes": "the face and the current's direction", "about": "These values are gathered from the members' own records, and the series may have further members that aren't given here. A pair of members is compared in the methods that have both. The methods disagree on it if two put it in opposite orders, each by more than any stated margin, and it's otherwise too close to tell if one is within that margin. Signs are counted likewise. A percentage is null where the mean size is within the margin. Agreement between methods doesn't show that they're right.", "quantities": [{"quantity": "the resistivity at 10 nm and 295 K, in µΩ cm", "methods_and_checks": ["Plane-wave PAW DFT, on perfect crystals, each at its functional's own 0 K lattice. Each film or square line is a flawless single crystal at 295 K, with the bulk's bands, and with walls that are assumed to scatter every electron diffusely. Grain boundaries, liners, surface states and confinement are left out, so the narrowest widths only show that model's limit. It's solved in the relaxation-time approximation, in which each state takes the transport time of the nearest patch of the Fermi surface in the bulk's full Boltzmann solution for scattering by phonons. A mean is over 192 evenly spread orientations, as for long grains in series. This model passed its lab check on elemental metals' films. With diffuse faces the main method differed from 16 measured rises in resistivity of thin single-crystal films, of 6 elemental metals and nearly all from one laboratory, by 39% on average (12 too low), where our limit for passing is 50%, and gave about half of the one magnet's. It differed from 12 less certain values by a factor of 1.5 on average. An earlier study of this model missed a stricter limit on more films. Lines are unchecked. No compound has a firm check. The indices count a conventional cell whose a, b and c are 4.06, 4.06 and 9.93 Å."], "members": [{"member": "(001), with the current along [100]", "r²SCAN": 37.7, "PBEsol": 36.1, "RPBE": 40.2, "r²SCAN with spin–orbit coupling": 38.8}, {"member": "(001), with the current at right angles to [100]", "r²SCAN": 37.7, "PBEsol": 36.1, "RPBE": 40.2, "r²SCAN with spin–orbit coupling": 38.8}, {"member": "(100), with the current along [010]", "r²SCAN": 37.1, "PBEsol": 35.5, "RPBE": 39.5, "r²SCAN with spin–orbit coupling": 38.9}, {"member": "(100), with the current at right angles to [010]", "r²SCAN": 15.7, "PBEsol": 15.0, "RPBE": 16.6, "r²SCAN with spin–orbit coupling": 16.3}, {"member": "(110), with the current along [1-11]", "r²SCAN": 19.4, "PBEsol": 18.8, "RPBE": 20.8, "r²SCAN with spin–orbit coupling": 20.1}, {"member": "(110), with the current at right angles to [1-11]", "r²SCAN": 28.0, "PBEsol": 27.3, "RPBE": 30.3, "r²SCAN with spin–orbit coupling": 29.0}, {"member": "(101), with the current along [010]", "r²SCAN": 37.2, "PBEsol": 35.6, "RPBE": 39.5, "r²SCAN with spin–orbit coupling": 39.0}, {"member": "(101), with the current at right angles to [010]", "r²SCAN": 19.3, "PBEsol": 18.8, "RPBE": 20.5, "r²SCAN with spin–orbit coupling": 20.2}, {"member": "(111), with the current along [1-10]", "r²SCAN": 33.8, "PBEsol": 32.8, "RPBE": 36.5, "r²SCAN with spin–orbit coupling": 34.9}, {"member": "(111), with the current at right angles to [1-10]", "r²SCAN": 17.9, "PBEsol": 17.3, "RPBE": 19.0, "r²SCAN with spin–orbit coupling": 18.7}], "agreement": {"margin": 0.3, "all methods": {"on_each_member's_sign": {"agree": 10, "disagree": 0}, "on_each_pair's_order": {"agree": 38, "disagree": 0, "too_close_to_tell": 7}}, "PBEsol against r²SCAN": {"on_each_member's_sign": {"agree": 10, "disagree": 0}, "on_each_pair's_order": {"agree": 42, "disagree": 0, "too_close_to_tell": 3}, "mean_difference": -1.05, "mean_absolute_difference_as_percent_of_the_mean_size": 3.7, "mean_absolute_difference_in_changes_between_members_as_percent_of_their_mean_size": 5.1}, "RPBE against r²SCAN": {"on_each_member's_sign": {"agree": 10, "disagree": 0}, "on_each_pair's_order": {"agree": 42, "disagree": 0, "too_close_to_tell": 3}, "mean_difference": 1.93, "mean_absolute_difference_as_percent_of_the_mean_size": 6.8, "mean_absolute_difference_in_changes_between_members_as_percent_of_their_mean_size": 7.3}, "r²SCAN with spin–orbit coupling against r²SCAN": {"on_each_member's_sign": {"agree": 10, "disagree": 0}, "on_each_pair's_order": {"agree": 38, "disagree": 0, "too_close_to_tell": 7}, "mean_difference": 1.09, "mean_absolute_difference_as_percent_of_the_mean_size": 3.8, "mean_absolute_difference_in_changes_between_members_as_percent_of_their_mean_size": 4.3}}}]}